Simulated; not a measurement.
{"material": "Pt₂Ge on InP(110)", "family": "semiconductors under one contact", "design": {"semiconductor": "InP", "face": "(110)", "contact": "Pt2Ge"}, "name": "Pt₂Ge on InP(110)", "semiconductor": "InP", "semiconductor_face": "(110)", "contact": "Pt2Ge", "contact_structure": "Fe₂P type", "contact_space_group": "P-62m", "spin": "none, so any magnetic order is left out", "terminating_element": null, "segregated_element": null, "method": "Periodic cells of alternating semiconductor and contact, each with two interfaces and its own orientation of the contact, which takes the strain. The learned potential PET-MAD chose each cell's endings and arrangement. Our DFT code then relaxed all but the semiconductor's middle in r²SCAN (PAW, 480 eV). A barrier joins r²SCAN's Fermi level to the bulk's HSE06 band edges through the electrostatic potential in that middle, with spin–orbit coupling in the valence edge. It and the interface energy are means of the cell's two interfaces. The interface energy is against the bulk semiconductor and the strained contact, whose strain energy is the learned potential's, at the chemical potentials given, which are in the middle of any range that is left free, and against the pure element for any added atoms. That with no reservoir has each cell at the potentials that favour it least, of those that the two crystals allow. A relaxation has settled once its forces are under 0.12 eV/Å and the next step promises under 0.03 eV, or once they are under 0.35 eV/Å and two steps have gained under 0.03 eV.", "check_against_measurements": {"summary": "The calculated electron barriers were compared with 84 published values, for cleanly laid metals and a few silicides on 16 semiconductors, and their difference between two semiconductors under one contact was 0.42 eV off (root mean square), or 0.38 eV without two partly finished cases. Diamond, SiC, GaN and ZnO were then set aside, as their barriers had been 0.6 to 1.2 eV off in separate checks of changing the contact, and on the other eleven it was 0.30 eV off, against 0.58 eV for predicting none, with barriers that were 0.16 eV too low on average, and nearly 0.4 eV on ZnS, ZnTe and CdTe. The difference between two contacts on one III–V crystal was worse than predicting none, and so was that between two nitrides or other such compounds on Si or Ge. On Ge, counting a later comparison, six of the seven contacts that were calculated under 0.35 eV measure 0.49 to 0.60. The ordered alloys, InAs, GaSb, AlSb, AlP, BP, BAs, BeTe, CdSe, the polar faces of CdS, compound contacts on any of these but Si and Ge, hole barriers, interface energies and the effect of changing the face are unchecked.", "properties": {"electron barrier": {"bar": "missed, with an error in a change of 0.42 eV, against a bar of 0.40 and 1.50 for predicting no change, once two partly finished cases are counted", "least_change_taken_as_resolved": "0.45 eV"}}, "failed": {"a barrier's change between two contacts on one III–V crystal": "an error in a change of 0.22 eV, against a bar of 0.40 and 0.17 for predicting no change", "a barrier's change between two nitrides or other such compounds on Si or Ge": "an error in a change of 0.36 eV, against a bar of 0.40 and 0.26 for predicting no change"}}, "notes": ["every interface is clean and at 0 K; the search lets the outer 3 to 4 Å of each crystal mix, which for a reactive metal can take up most or all of the contact, as that may be only 11 Å thick", "the search is short and can miss the lowest arrangement, and the barriers have no image lowering or band bending", "the k-mesh is shifted to leave out the zone's centre, so states at a band's very edge aren't sampled; a negative barrier means that the Fermi level lies in the band, and its size is rough", "VASP supplied the band edges' small steps from the k-mesh to the true extrema, and the spin–orbit shift"], "caution": "Some of these results are doubtful; see the notes after them.", "electron_barrier_eV": 0.38, "hole_barrier_eV": 0.96, "hse06_band_gap_eV": 1.34, "interface_energy_J_per_m2": 0.34, "interface_energy_with_no_reservoir_J_per_m2": 0.37, "values_are": "means over the cells", "cells_without_a_result": 0, "barrier_standard_error_eV": 0.1, "barrier_standard_error_is": "from the 0.14 eV by which such a contact's cells usually scatter", "chemical_potentials_against_the_elements_eV": {"In": -0.38, "P": -0.38, "Pt": -0.27, "Ge": -0.54}, "cells": [{"contact_face": "(10-10)", "contact_strains_percent": [6.0, -3.0], "area_angstrom2": 98.6, "formula": "Ge36In49P48Pt73", "electron_barrier_eV": 0.34, "hole_barrier_eV": 0.99, "interface_energy_J_per_m2": 0.34, "k_mesh": [4, 2, 1], "largest_force_eV_per_angstrom": 0.101, "relaxation_settled": true, "thickest_mixed_layer_angstrom": 0.8, "contact_atoms": 109, "contact_atoms_over_3.6_angstrom_from_the_semiconductors": 78, "structure_from_the_learned_potential": {"lattice_angstrom": [[4.174, 5.904, 0.0], [-12.523, 5.904, 0.0], [6.553, -3.057, 42.985]], "species": ["Pt", "Pt", "Pt", "Ge", "Pt", "Ge", "Pt", "Pt", "Ge", "Pt", "Ge", "Pt", "Ge", "Ge", "Ge", "Ge", "Pt", "Pt", "In", "Pt", "Pt", "Pt", "Pt", "Pt", "Pt", "In", "P", "In", "In", "P", "P", "In", "P", "P", "In", "P", "P", "In", "P", "In", "In", "In", "P", "P", "In", "In", "In", "P", "P", "In", "In", "In", "In", "P", "P", "P", "P", "In", "In", "In", "In", "P", "P", "P", "P", "In", "In", "In", "In", "P", "P", "P", "P", "In", "In", "In", "In", "P", "P", "P", "P", "In", "In", "In", "In", "P", "P", "P", "P", "In", "In", "In", "In", "P", "P", "P", "P", "In", "P", "P", "In", "P", "In", "In", "P", "P", "P", "In", "In", "In", "P", "In", "P", "P", "In", "P", "In", "In", "In", "P", "P", "Pt", "Pt", "Pt", "Pt", "Pt", "Pt", "Pt", "Ge", "Pt", "Pt", "Ge", "Ge", "Ge", "Pt", "Pt", "Pt", "Ge", "Ge", "Ge", "Pt", "Pt", "Pt", "Ge", "Pt", "Pt", "Pt", "Pt", "Pt", "Pt", "Ge", "Ge", "Ge", "Ge", "Pt", "Pt", "Pt", "Pt", "Pt", "Pt", "Pt", "Pt", "Ge", "Ge", "Ge", "Ge", "Pt", "Pt", "Pt", "Pt", "Pt", "Pt", "Pt", "Pt", "Pt", "Pt", "Pt", "Pt", "Ge", "Ge", "Ge", "Ge", "Pt", "Pt", "Pt", "Pt", "Ge", "Ge", "Ge", "Ge", "Pt", "Pt", "Pt", "Pt", "Pt", "Pt", "Pt", "Pt", "Ge", "Ge", "Ge", "Ge", "Pt", "Pt", "Pt", "Pt"], "cartesian_positions_angstrom": [[-6.901, 10.631, -15.902], [-3.863, 2.496, -15.756], [-9.239, 6.95, -15.703], [-0.298, 4.314, -16.206], [-4.573, 5.373, -15.852], [-7.02, 5.859, -16.112], [0.567, 2.082, -15.405], [-2.736, 8.112, -15.611], [-5.136, 8.81, -15.777], [2.247, 4.643, -15.657], [2.408, 7.154, -15.462], [-0.44, 6.037, -14.493], [-2.849, 6.033, -14.332], [-8.503, 9.076, -14.788], [-10.539, 6.057, -13.793], [-5.524, 3.645, -14.242], [-6.189, 5.893, -13.534], [-6.412, 9.454, -13.361], [1.006, 3.835, -13.352], [-1.822, 4.095, -13.064], [1.972, 6.255, -13.12], [-4.033, 7.705, -12.841], [0.224, 1.406, -12.616], [-4.112, 2.494, -12.641], [-8.436, 7.326, -12.863], [-8.248, 4.598, -12.232], [-1.854, 2.199, -11.716], [-4.124, 5.125, -11.769], [-8.554, 10.638, -11.889], [-2.021, 7.859, -11.651], [-6.265, 7.67, -11.854], [-0.422, 5.834, -11.491], [-10.29, 8.057, -11.696], [-8.376, 4.43, -9.545], [-6.286, 3.016, -9.341], [-4.164, 4.472, -9.318], [0.033, 4.505, -9.34], [-2.06, 3.011, -9.279], [-8.282, 10.228, -9.365], [-6.198, 8.748, -9.398], [2.097, 2.969, -9.298], [-8.367, 5.84, -7.387], [-2.076, 7.402, -7.295], [-2.054, 1.453, -7.285], [-8.329, 11.777, -7.327], [-4.161, 5.949, -7.265], [0.001, 5.945, -7.263], [-10.44, 7.344, -7.286], [-6.281, 7.33, -7.293], [-6.262, 8.855, -5.218], [-6.262, 2.952, -5.218], [-10.436, 8.855, -5.218], [-2.087, 2.952, -5.218], [-8.349, 4.428, -5.218], [-4.174, 4.428, -5.218], [-8.349, 10.331, -5.218], [0.0, 4.428, -5.218], [-8.349, 5.904, -3.131], [-4.174, 5.904, -3.131], [-12.524, 5.904, -3.131], [0.0, 5.904, -3.131], [-6.262, 7.38, -3.131], [-2.087, 7.38, -3.131], [-10.436, 7.38, -3.131], [-2.087, 1.476, -3.131], [-6.262, 8.855, -1.044], [-6.262, 2.952, -1.044], [-10.436, 8.855, -1.044], [-2.087, 2.952, -1.044], [-8.349, 4.428, -1.044], [-4.174, 4.428, -1.044], [-8.349, 10.331, -1.044], [0.0, 4.428, -1.044], [-8.349, 5.904, 1.044], [-4.174, 5.904, 1.044], [-12.524, 5.904, 1.044], [0.0, 5.904, 1.044], [-6.262, 7.38, 1.044], [-2.087, 7.38, 1.044], [-10.436, 7.38, 1.044], [-2.087, 1.476, 1.044], [-6.262, 8.855, 3.131], [-6.262, 2.952, 3.131], [-10.436, 8.855, 3.131], [-2.087, 2.952, 3.131], [-8.349, 4.428, 3.131], [-4.174, 4.428, 3.131], [-8.349, 10.331, 3.131], [0.0, 4.428, 3.131], [-8.349, 5.904, 5.218], [-4.174, 5.904, 5.218], [-12.524, 5.904, 5.218], [0.0, 5.904, 5.218], [-6.262, 7.38, 5.218], [-2.087, 7.38, 5.218], [-10.436, 7.38, 5.218], [-2.087, 1.476, 5.218], [-10.439, 8.869, 7.276], [-8.364, 10.312, 7.28], [-4.186, 4.423, 7.285], [-6.265, 2.963, 7.288], [-0.011, 4.404, 7.303], [-2.11, 2.95, 7.32], [-6.276, 8.85, 7.329], [-8.348, 4.408, 7.324], [-10.41, 7.253, 9.212], [-2.113, 7.358, 9.32], [-4.212, 5.89, 9.373], [-0.003, 5.899, 9.351], [-8.386, 11.769, 9.363], [-2.096, 1.483, 9.399], [-8.279, 5.851, 9.434], [-6.256, 7.412, 9.443], [-4.281, 4.437, 11.472], [-10.496, 7.909, 11.622], [-8.134, 10.613, 11.617], [-2.472, 2.403, 11.767], [-2.16, 8.12, 11.745], [-6.628, 8.47, 11.782], [0.064, 5.136, 11.846], [-8.213, 5.192, 12.028], [-2.281, 5.24, 12.4], [2.278, 4.462, 12.477], [-10.447, 5.517, 12.779], [-6.079, 4.813, 13.007], [-0.15, 3.122, 13.103], [-4.317, 9.004, 13.119], [-0.286, 6.934, 13.251], [-4.264, 6.499, 13.399], [-8.078, 6.993, 13.563], [-1.855, 0.89, 14.027], [0.629, 0.99, 14.237], [-9.144, 9.166, 14.304], [-4.723, 3.148, 14.446], [-6.738, 9.313, 14.627], [-3.122, 5.03, 15.092], [-8.746, 11.173, 15.895], [-1.69, 3.111, 15.053], [-8.282, 4.042, 15.576], [-6.669, 7.162, 15.782], [1.517, 2.831, 15.789], [-4.197, 7.448, 15.828], [-10.018, 5.864, 15.595], [1.13, 5.39, 15.682], [-5.887, 4.686, 15.925], [-1.099, 6.998, 15.966], [-5.867, 9.194, 17.376], [-2.639, 1.661, 16.841], [-7.978, 5.941, 17.457], [-0.76, 4.298, 16.957], [-7.887, 10.418, 17.994], [-4.779, 2.95, 17.578], [-9.944, 7.415, 17.633], [-2.852, 5.881, 17.438], [-3.124, 9.039, 17.972], [-0.024, 1.625, 17.858], [-5.346, 6.084, 18.272], [1.949, 4.75, 18.082], [-9.983, 5.405, 19.405], [-2.691, 3.787, 18.941], [-7.871, 8.236, 19.138], [-0.408, 6.588, 18.849], [-5.101, 8.236, 19.509], [2.074, 6.994, 19.223], [-7.408, 5.118, 19.753], [-0.069, 3.789, 19.319], [-3.073, 6.74, 19.749], [-8.527, 11.597, 20.034], [-5.338, 3.674, 19.887], [-10.61, 8.342, 19.835], [-3.446, 9.112, 21.54], [-0.263, 2.315, 21.656], [-5.552, 6.272, 21.336], [1.731, 5.044, 21.498], [-6.274, 9.27, 21.382], [-3.07, 1.996, 21.231], [-8.376, 6.732, 21.456], [-0.997, 5.087, 21.177], [-1.364, 7.601, 21.41], [-10.903, 6.402, 21.613], [-3.457, 4.581, 21.272], [-8.792, 9.303, 21.278], [-3.111, 6.489, 22.862], [-8.412, 11.017, 23.077], [-5.172, 3.855, 23.014], [-10.415, 8.425, 23.12], [-5.084, 7.992, 23.211], [2.43, 6.9, 23.145], [-7.249, 5.183, 23.046], [0.314, 4.312, 23.423], [-0.274, 6.945, 23.606], [-9.79, 5.236, 23.534], [-2.145, 3.705, 23.429], [-7.604, 8.25, 23.754], [-2.268, 9.09, 25.487], [0.506, 0.992, 25.178], [-4.724, 5.9, 25.076], [2.196, 4.455, 25.179], [-2.347, 6.673, 25.196], [-7.501, 10.284, 25.297], [-3.961, 3.466, 25.177], [-9.527, 7.34, 25.147], [-0.591, 5.008, 25.674], [-5.304, 9.039, 25.43], [-2.227, 1.585, 25.433], [-7.697, 5.751, 25.379]]}, "structure_relaxed_in_r2scan": {"lattice_angstrom": [[4.174, 5.904, 0.0], [-12.523, 5.904, 0.0], [6.514, -3.067, 42.987]], "species": ["Pt", "Pt", "Pt", "Ge", "Pt", "Ge", "Pt", "Pt", "Ge", "Pt", "Ge", "Pt", "Ge", "Ge", "Ge", "Ge", "Pt", "Pt", "In", "Pt", "Pt", "Pt", "Pt", "Pt", "Pt", "In", "P", "In", "In", "P", "P", "In", "P", "P", "In", "P", "P", "In", "P", "In", "In", "In", "P", "P", "In", "In", "In", "P", "P", "In", "In", "In", "In", "P", "P", "P", "P", "In", "In", "In", "In", "P", "P", "P", "P", "In", "In", "In", "In", "P", "P", "P", "P", "In", "In", "In", "In", "P", "P", "P", "P", "In", "In", "In", "In", "P", "P", "P", "P", "In", "In", "In", "In", "P", "P", "P", "P", "In", "P", "P", "In", "P", "In", "In", "P", "P", "P", "In", "In", "In", "P", "In", "P", "P", "In", "P", "In", "In", "In", "P", "P", "Pt", "Pt", "Pt", "Pt", "Pt", "Pt", "Pt", "Ge", "Pt", "Pt", "Ge", "Ge", "Ge", "Pt", "Pt", "Pt", "Ge", "Ge", "Ge", "Pt", "Pt", "Pt", "Ge", "Pt", "Pt", "Pt", "Pt", "Pt", "Pt", "Ge", "Ge", "Ge", "Ge", "Pt", "Pt", "Pt", "Pt", "Pt", "Pt", "Pt", "Pt", "Ge", "Ge", "Ge", "Ge", "Pt", "Pt", "Pt", "Pt", "Pt", "Pt", "Pt", "Pt", "Pt", "Pt", "Pt", "Pt", "Ge", "Ge", "Ge", "Ge", "Pt", "Pt", "Pt", "Pt", "Ge", "Ge", "Ge", "Ge", "Pt", "Pt", "Pt", "Pt", "Pt", "Pt", "Pt", "Pt", "Ge", "Ge", "Ge", "Ge", "Pt", "Pt", "Pt", "Pt"], "cartesian_positions_angstrom": [[-6.898, 10.62, -15.923], [-3.924, 2.463, -15.736], [-9.129, 6.921, -15.697], [-0.295, 4.292, -16.231], [-4.635, 5.333, -15.8], [-7.005, 5.827, -16.263], [0.602, 2.03, -15.44], [-2.742, 8.251, -15.684], [-5.124, 8.841, -15.814], [2.275, 4.628, -15.644], [2.416, 7.161, -15.418], [-0.416, 5.949, -14.476], [-2.799, 6.12, -14.464], [-8.478, 9.075, -14.782], [-10.531, 6.102, -13.837], [-5.578, 3.649, -14.172], [-6.188, 5.902, -13.422], [-6.409, 9.501, -13.323], [1.003, 3.785, -13.383], [-1.878, 4.075, -13.077], [1.941, 6.229, -13.056], [-4.027, 7.755, -12.948], [0.204, 1.394, -12.602], [-4.113, 2.466, -12.659], [-8.434, 7.417, -12.841], [-8.296, 4.687, -12.204], [-1.837, 2.2, -11.713], [-4.076, 5.156, -11.802], [-8.571, 10.619, -11.878], [-2.023, 7.804, -11.654], [-6.231, 7.7, -11.861], [-0.449, 5.779, -11.513], [-10.318, 8.04, -11.654], [-8.397, 4.434, -9.539], [-6.296, 3.032, -9.354], [-4.175, 4.481, -9.336], [0.003, 4.498, -9.335], [-2.086, 3.002, -9.279], [-8.286, 10.219, -9.358], [-6.201, 8.733, -9.399], [2.082, 2.979, -9.271], [-8.369, 5.845, -7.381], [-2.088, 7.414, -7.303], [-2.066, 1.451, -7.287], [-8.332, 11.777, -7.333], [-4.164, 5.944, -7.268], [-0.015, 5.947, -7.264], [-10.443, 7.34, -7.27], [-6.283, 7.33, -7.287], [-6.262, 8.855, -5.218], [-6.262, 2.952, -5.218], [-10.436, 8.855, -5.218], [-2.087, 2.952, -5.218], [-8.349, 4.428, -5.218], [-4.174, 4.428, -5.218], [-8.349, 10.331, -5.218], [0.0, 4.428, -5.218], [-8.349, 5.904, -3.131], [-4.174, 5.904, -3.131], [-12.524, 5.904, -3.131], [0.0, 5.904, -3.131], [-6.262, 7.38, -3.131], [-2.087, 7.38, -3.131], [-10.436, 7.38, -3.131], [-2.087, 1.476, -3.131], [-6.262, 8.855, -1.044], [-6.262, 2.952, -1.044], [-10.436, 8.855, -1.044], [-2.087, 2.952, -1.044], [-8.349, 4.428, -1.044], [-4.174, 4.428, -1.044], [-8.349, 10.331, -1.044], [0.0, 4.428, -1.044], [-8.349, 5.904, 1.044], [-4.174, 5.904, 1.044], [-12.524, 5.904, 1.044], [0.0, 5.904, 1.044], [-6.262, 7.38, 1.044], [-2.087, 7.38, 1.044], [-10.436, 7.38, 1.044], [-2.087, 1.476, 1.044], [-6.262, 8.855, 3.131], [-6.262, 2.952, 3.131], [-10.436, 8.855, 3.131], [-2.087, 2.952, 3.131], [-8.349, 4.428, 3.131], [-4.174, 4.428, 3.131], [-8.349, 10.331, 3.131], [0.0, 4.428, 3.131], [-8.349, 5.904, 5.218], [-4.174, 5.904, 5.218], [-12.524, 5.904, 5.218], [0.0, 5.904, 5.218], [-6.262, 7.38, 5.218], [-2.087, 7.38, 5.218], [-10.436, 7.38, 5.218], [-2.087, 1.476, 5.218], [-10.436, 8.867, 7.282], [-8.364, 10.324, 7.286], [-4.19, 4.425, 7.278], [-6.27, 2.963, 7.286], [-0.013, 4.401, 7.298], [-2.114, 2.951, 7.314], [-6.283, 8.852, 7.327], [-8.355, 4.411, 7.325], [-10.415, 7.275, 9.252], [-2.114, 7.365, 9.324], [-4.22, 5.905, 9.35], [-0.006, 5.893, 9.35], [-8.39, 11.792, 9.364], [-2.108, 1.489, 9.395], [-8.296, 5.844, 9.44], [-6.272, 7.409, 9.435], [-4.258, 4.475, 11.469], [-10.456, 7.909, 11.69], [-8.132, 10.592, 11.604], [-2.509, 2.424, 11.758], [-2.175, 8.093, 11.763], [-6.632, 8.46, 11.778], [0.062, 5.119, 11.833], [-8.237, 5.173, 12.03], [-2.247, 5.206, 12.424], [2.276, 4.492, 12.493], [-10.479, 5.505, 12.828], [-6.086, 4.764, 12.989], [-0.157, 3.136, 13.123], [-4.33, 9.008, 13.107], [-0.278, 6.934, 13.236], [-4.283, 6.489, 13.385], [-8.078, 6.976, 13.507], [-1.86, 0.93, 13.993], [0.614, 1.026, 14.271], [-9.128, 9.129, 14.302], [-4.752, 3.135, 14.455], [-6.732, 9.266, 14.62], [-3.174, 5.05, 15.106], [-8.753, 11.174, 15.862], [-1.74, 3.129, 15.084], [-8.282, 4.098, 15.558], [-6.561, 7.196, 15.89], [1.525, 2.838, 15.787], [-4.103, 7.512, 15.812], [-10.075, 5.843, 15.64], [1.158, 5.401, 15.668], [-5.904, 4.692, 15.937], [-1.095, 6.998, 15.98], [-5.834, 9.248, 17.382], [-2.659, 1.662, 16.885], [-7.997, 5.989, 17.432], [-0.721, 4.331, 16.928], [-7.886, 10.433, 17.943], [-4.758, 2.983, 17.574], [-9.963, 7.441, 17.659], [-2.858, 5.896, 17.432], [-3.085, 9.083, 17.995], [-0.046, 1.641, 17.855], [-5.356, 6.13, 18.27], [1.978, 4.717, 18.069], [-9.95, 5.398, 19.452], [-2.66, 3.812, 18.936], [-7.879, 8.281, 19.136], [-0.364, 6.608, 18.874], [-5.031, 8.269, 19.484], [2.103, 6.969, 19.254], [-7.359, 5.157, 19.719], [-0.042, 3.773, 19.306], [-3.039, 6.733, 19.731], [-8.506, 11.553, 20.014], [-5.298, 3.707, 19.905], [-10.6, 8.302, 19.878], [-3.404, 9.157, 21.563], [-0.272, 2.272, 21.656], [-5.505, 6.29, 21.323], [1.738, 4.996, 21.472], [-6.222, 9.158, 21.384], [-3.066, 2.026, 21.224], [-8.342, 6.706, 21.454], [-1.005, 5.068, 21.141], [-1.364, 7.627, 21.407], [-10.898, 6.34, 21.628], [-3.447, 4.605, 21.282], [-8.756, 9.269, 21.303], [-3.067, 6.511, 22.887], [-8.436, 10.984, 23.084], [-5.169, 3.877, 23.046], [-10.39, 8.37, 23.092], [-5.039, 7.988, 23.244], [2.396, 6.859, 23.128], [-7.217, 5.222, 23.108], [0.307, 4.224, 23.38], [-0.246, 6.82, 23.517], [-9.772, 5.18, 23.5], [-2.185, 3.716, 23.447], [-7.601, 8.238, 23.791], [-2.328, 9.081, 25.49], [0.469, 1.018, 25.092], [-4.756, 5.946, 25.061], [2.138, 4.38, 25.192], [-2.358, 6.667, 25.24], [-7.47, 10.309, 25.302], [-4.026, 3.518, 25.241], [-9.555, 7.379, 25.197], [-0.604, 5.009, 25.626], [-5.321, 9.026, 25.439], [-2.307, 1.607, 25.375], [-7.778, 5.729, 25.43]]}}, {"contact_face": "(10-10)", "contact_strains_percent": [6.0, -3.0], "area_angstrom2": 98.6, "formula": "Ge32In52P52Pt64", "electron_barrier_eV": 0.42, "hole_barrier_eV": 0.92, "interface_energy_J_per_m2": 0.34, "k_mesh": [4, 2, 1], "largest_force_eV_per_angstrom": 0.063, "relaxation_settled": true, "thickest_mixed_layer_angstrom": 0.0, "contact_atoms": 96, "contact_atoms_over_3.6_angstrom_from_the_semiconductors": 67, "structure_from_the_learned_potential": {"lattice_angstrom": [[4.174, 5.904, 0.0], [-12.523, 5.904, 0.0], [1.793, -0.016, 42.983]], "species": ["Ge", "Ge", "Ge", "Ge", "Pt", "Pt", "Pt", "Pt", "Pt", "Pt", "Pt", "Pt", "Ge", "Ge", "Ge", "Ge", "Pt", "Pt", "Pt", "Pt", "Pt", "Pt", "Pt", "Pt", "P", "In", "P", "In", "P", "P", "In", "In", "In", "P", "In", "P", "In", "P", "In", "P", "P", "In", "P", "P", "In", "In", "P", "In", "In", "In", "In", "In", "P", "P", "P", "P", "In", "In", "In", "In", "P", "P", "P", "P", "In", "In", "In", "In", "P", "P", "P", "P", "In", "In", "In", "In", "P", "P", "P", "P", "In", "In", "In", "In", "P", "P", "P", "P", "In", "In", "In", "In", "P", "P", "P", "P", "P", "In", "P", "In", "In", "P", "In", "P", "P", "P", "In", "In", "In", "P", "In", "P", "P", "P", "In", "P", "In", "In", "In", "P", "In", "P", "P", "In", "In", "P", "In", "P", "Pt", "Pt", "Pt", "Pt", "Pt", "Pt", "Pt", "Pt", "Ge", "Pt", "Ge", "Ge", "Ge", "Pt", "Pt", "Pt", "Ge", "Pt", "Pt", "Ge", "Pt", "Ge", "Pt", "Ge", "Pt", "Pt", "Pt", "Pt", "Ge", "Ge", "Ge", "Ge", "Pt", "Pt", "Pt", "Pt", "Pt", "Pt", "Pt", "Pt", "Ge", "Ge", "Ge", "Ge", "Pt", "Pt", "Pt", "Pt", "Pt", "Pt", "Pt", "Pt", "Ge", "Ge", "Ge", "Ge", "Pt", "Pt", "Pt", "Pt", "Pt", "Pt", "Pt", "Pt", "Ge", "Ge", "Ge", "Ge", "Pt", "Pt", "Pt", "Pt"], "cartesian_positions_angstrom": [[-5.822, 9.104, -15.826], [-3.056, 1.579, -15.336], [-0.636, 4.187, -15.336], [-7.976, 5.965, -16.47], [-3.41, 8.462, -15.497], [-0.17, 1.412, -15.354], [-5.821, 5.19, -15.607], [2.007, 4.277, -15.109], [-10.216, 5.734, -15.392], [-8.011, 8.095, -15.21], [-1.183, 6.584, -15.274], [-3.097, 4.101, -15.232], [-3.967, 6.352, -14.346], [-10.386, 7.908, -14.186], [-8.43, 11.019, -14.238], [-6.342, 3.686, -13.681], [0.106, 3.17, -13.124], [-6.598, 9.782, -13.228], [2.341, 6.642, -13.174], [-6.228, 6.158, -13.009], [-4.32, 2.381, -13.036], [-2.054, 5.227, -12.858], [-4.193, 8.345, -12.741], [-8.65, 7.691, -12.43], [-2.025, 2.835, -12.1], [-8.64, 5.088, -11.979], [-2.094, 7.41, -11.907], [0.48, 5.464, -11.755], [-6.379, 8.052, -11.704], [-10.848, 7.866, -11.604], [-4.389, 4.858, -11.618], [-8.067, 11.575, -11.526], [-1.984, 3.078, -9.468], [-8.303, 4.373, -9.466], [-2.176, 8.576, -9.486], [0.068, 4.62, -9.356], [2.074, 3.038, -9.316], [-8.333, 10.358, -9.312], [-6.247, 8.878, -9.27], [-4.276, 4.209, -9.223], [-2.038, 1.551, -7.367], [-8.346, 5.837, -7.365], [-10.401, 7.368, -7.307], [-6.283, 7.334, -7.276], [-4.216, 5.869, -7.296], [0.009, 0.045, -7.272], [-2.132, 7.315, -7.277], [0.039, 5.988, -7.252], [-6.262, 8.855, -5.218], [-6.262, 2.952, -5.218], [-10.436, 8.855, -5.218], [-2.087, 2.952, -5.218], [-8.349, 4.428, -5.218], [-4.174, 4.428, -5.218], [-8.349, 10.331, -5.218], [0.0, 4.428, -5.218], [-8.349, 5.904, -3.131], [-4.174, 5.904, -3.131], [-12.524, 5.904, -3.131], [0.0, 5.904, -3.131], [-6.262, 7.38, -3.131], [-2.087, 7.38, -3.131], [-10.436, 7.38, -3.131], [-2.087, 1.476, -3.131], [-6.262, 8.855, -1.044], [-6.262, 2.952, -1.044], [-10.436, 8.855, -1.044], [-2.087, 2.952, -1.044], [-8.349, 4.428, -1.044], [-4.174, 4.428, -1.044], [-8.349, 10.331, -1.044], [0.0, 4.428, -1.044], [-8.349, 5.904, 1.044], [-4.174, 5.904, 1.044], [-12.524, 5.904, 1.044], [0.0, 5.904, 1.044], [-6.262, 7.38, 1.044], [-2.087, 7.38, 1.044], [-10.436, 7.38, 1.044], [-2.087, 1.476, 1.044], [-6.262, 8.855, 3.131], [-6.262, 2.952, 3.131], [-10.436, 8.855, 3.131], [-2.087, 2.952, 3.131], [-8.349, 4.428, 3.131], [-4.174, 4.428, 3.131], [-8.349, 10.331, 3.131], [0.0, 4.428, 3.131], [-8.349, 5.904, 5.218], [-4.174, 5.904, 5.218], [-12.524, 5.904, 5.218], [0.0, 5.904, 5.218], [-6.262, 7.38, 5.218], [-2.087, 7.38, 5.218], [-10.436, 7.38, 5.218], [-2.087, 1.476, 5.218], [-8.349, 4.398, 7.275], [-6.287, 8.868, 7.291], [-0.007, 4.422, 7.292], [-10.454, 8.846, 7.3], [-2.091, 2.949, 7.302], [-8.377, 10.331, 7.32], [-2.064, 8.863, 7.312], [-4.157, 4.451, 7.328], [-10.466, 7.291, 9.339], [-6.296, 7.362, 9.345], [-8.352, 5.876, 9.351], [-0.002, 5.899, 9.371], [4.126, 5.859, 9.45], [-2.101, 1.467, 9.387], [-4.17, 5.976, 9.4], [-2.05, 7.406, 9.432], [-8.367, 4.328, 11.355], [-0.012, 4.35, 11.374], [-10.45, 8.743, 11.399], [-8.37, 10.226, 11.499], [-2.173, 3.007, 11.424], [-6.278, 8.738, 11.483], [-6.168, 3.028, 11.499], [-4.152, 4.603, 11.528], [0.192, 5.532, 13.605], [-2.423, 1.749, 13.62], [-6.066, 7.574, 13.75], [-8.382, 4.95, 13.794], [-8.661, 10.915, 13.951], [-10.434, 7.869, 13.855], [-4.242, 5.476, 13.99], [-1.836, 8.288, 14.081], [-0.246, 1.724, 14.398], [-8.186, 7.432, 14.651], [-4.157, 8.362, 14.839], [1.692, 3.803, 15.133], [-1.936, 6.292, 15.259], [-10.566, 6.0, 15.354], [-3.875, 2.848, 15.139], [-6.206, 4.199, 15.599], [-5.708, 9.7, 16.294], [-8.211, 9.698, 16.368], [-1.897, 1.896, 16.26], [-7.116, 6.285, 16.536], [-0.236, 4.931, 16.417], [-4.565, 6.236, 16.734], [2.218, 5.504, 17.132], [0.1, 2.704, 17.352], [-11.949, 6.104, 17.426], [-3.818, 8.876, 17.633], [0.108, 7.207, 17.617], [-4.491, 3.85, 17.466], [-8.979, 5.632, 17.971], [-2.416, 6.758, 17.892], [-6.528, 8.11, 18.148], [-9.016, 8.292, 18.22], [-3.712, 5.212, 19.416], [-10.863, 7.235, 19.386], [-5.718, 2.766, 19.29], [-8.756, 10.577, 19.279], [-5.526, 6.957, 20.018], [-0.463, 2.594, 19.737], [-7.858, 4.129, 19.785], [1.579, 5.914, 19.569], [-0.782, 5.041, 19.155], [-8.131, 7.087, 20.365], [-2.952, 2.499, 19.884], [-6.158, 10.187, 20.131], [-3.438, 7.616, 21.124], [1.552, 3.761, 20.954], [-5.937, 4.833, 21.207], [-0.346, 0.683, 21.371], [-1.363, 6.315, 21.208], [-8.246, 9.366, 21.397], [-3.736, 3.911, 21.8], [-10.295, 6.348, 21.623], [-6.098, 8.284, 22.196], [-1.278, 3.814, 21.764], [-8.511, 4.79, 22.242], [1.012, 6.426, 21.971], [-4.144, 5.887, 23.281], [1.386, 1.773, 23.45], [-5.486, 2.418, 22.812], [3.307, 4.536, 23.324], [-3.737, 8.553, 23.446], [0.736, 4.184, 23.304], [-6.6, 6.034, 23.378], [-1.052, 1.151, 23.684], [-6.505, 10.732, 24.037], [-1.286, 5.705, 23.858], [-8.368, 7.747, 23.869], [-2.97, 2.64, 23.911], [-5.782, 7.957, 25.031], [-0.472, 3.106, 25.271], [-8.01, 4.647, 25.022], [1.362, 5.819, 25.086], [-7.702, 9.434, 25.717], [-2.609, 4.507, 25.522], [-9.782, 6.54, 25.544], [-0.488, 7.464, 25.505], [-3.102, 7.246, 25.477], [2.316, 3.238, 25.679], [-5.185, 4.056, 25.091], [-0.128, 0.281, 25.851]]}, "structure_relaxed_in_r2scan": {"lattice_angstrom": [[4.174, 5.904, 0.0], [-12.523, 5.904, 0.0], [1.906, -0.027, 43.057]], "species": ["Ge", "Ge", "Ge", "Ge", "Pt", "Pt", "Pt", "Pt", "Pt", "Pt", "Pt", "Pt", "Ge", "Ge", "Ge", "Ge", "Pt", "Pt", "Pt", "Pt", "Pt", "Pt", "Pt", "Pt", "P", "In", "P", "In", "P", "P", "In", "In", "In", "P", "In", "P", "In", "P", "In", "P", "P", "In", "P", "P", "In", "In", "P", "In", "In", "In", "In", "In", "P", "P", "P", "P", "In", "In", "In", "In", "P", "P", "P", "P", "In", "In", "In", "In", "P", "P", "P", "P", "In", "In", "In", "In", "P", "P", "P", "P", "In", "In", "In", "In", "P", "P", "P", "P", "In", "In", "In", "In", "P", "P", "P", "P", "P", "In", "P", "In", "In", "P", "In", "P", "P", "P", "In", "In", "In", "P", "In", "P", "P", "P", "In", "P", "In", "In", "In", "P", "In", "P", "P", "In", "In", "P", "In", "P", "Pt", "Pt", "Pt", "Pt", "Pt", "Pt", "Pt", "Pt", "Ge", "Pt", "Ge", "Ge", "Ge", "Pt", "Pt", "Pt", "Ge", "Pt", "Pt", "Ge", "Pt", "Ge", "Pt", "Ge", "Pt", "Pt", "Pt", "Pt", "Ge", "Ge", "Ge", "Ge", "Pt", "Pt", "Pt", "Pt", "Pt", "Pt", "Pt", "Pt", "Ge", "Ge", "Ge", "Ge", "Pt", "Pt", "Pt", "Pt", "Pt", "Pt", "Pt", "Pt", "Ge", "Ge", "Ge", "Ge", "Pt", "Pt", "Pt", "Pt", "Pt", "Pt", "Pt", "Pt", "Ge", "Ge", "Ge", "Ge", "Pt", "Pt", "Pt", "Pt"], "cartesian_positions_angstrom": [[-5.87, 9.048, -15.878], [-3.297, 1.617, -15.345], [-0.789, 3.994, -15.256], [-8.117, 5.954, -16.715], [-3.434, 8.534, -15.589], [0.001, 1.454, -15.339], [-5.902, 5.312, -15.65], [1.943, 4.34, -15.099], [-10.272, 5.58, -15.476], [-7.646, 7.615, -14.975], [-1.324, 6.422, -15.31], [-3.23, 4.111, -15.278], [-3.954, 6.393, -14.464], [-10.152, 7.923, -14.367], [-8.488, 11.071, -14.246], [-6.365, 3.722, -13.752], [0.24, 3.106, -13.08], [-6.674, 9.776, -13.234], [2.314, 6.719, -13.237], [-6.18, 6.153, -13.007], [-4.386, 2.368, -13.054], [-1.995, 5.172, -12.874], [-4.19, 8.326, -12.816], [-8.649, 7.708, -12.384], [-1.929, 2.844, -12.088], [-8.626, 5.066, -12.037], [-2.113, 7.394, -11.957], [0.509, 5.456, -11.785], [-6.341, 8.053, -11.712], [-10.81, 7.868, -11.561], [-4.354, 4.822, -11.649], [-7.997, 11.562, -11.531], [-1.964, 3.091, -9.464], [-8.322, 4.387, -9.482], [-2.187, 8.592, -9.507], [0.079, 4.645, -9.358], [2.064, 3.038, -9.276], [-8.348, 10.374, -9.302], [-6.259, 8.898, -9.266], [-4.262, 4.206, -9.236], [-2.034, 1.56, -7.364], [-8.345, 5.83, -7.37], [-10.397, 7.366, -7.287], [-6.287, 7.339, -7.283], [-4.212, 5.875, -7.301], [0.009, 0.053, -7.26], [-2.13, 7.328, -7.29], [0.043, 6.0, -7.243], [-6.262, 8.855, -5.218], [-6.262, 2.952, -5.218], [-10.436, 8.855, -5.218], [-2.087, 2.952, -5.218], [-8.349, 4.428, -5.218], [-4.174, 4.428, -5.218], [-8.349, 10.331, -5.218], [0.0, 4.428, -5.218], [-8.349, 5.904, -3.131], [-4.174, 5.904, -3.131], [-12.524, 5.904, -3.131], [0.0, 5.904, -3.131], [-6.262, 7.38, -3.131], [-2.087, 7.38, -3.131], [-10.436, 7.38, -3.131], [-2.087, 1.476, -3.131], [-6.262, 8.855, -1.044], [-6.262, 2.952, -1.044], [-10.436, 8.855, -1.044], [-2.087, 2.952, -1.044], [-8.349, 4.428, -1.044], [-4.174, 4.428, -1.044], [-8.349, 10.331, -1.044], [0.0, 4.428, -1.044], [-8.349, 5.904, 1.044], [-4.174, 5.904, 1.044], [-12.524, 5.904, 1.044], [0.0, 5.904, 1.044], [-6.262, 7.38, 1.044], [-2.087, 7.38, 1.044], [-10.436, 7.38, 1.044], [-2.087, 1.476, 1.044], [-6.262, 8.855, 3.131], [-6.262, 2.952, 3.131], [-10.436, 8.855, 3.131], [-2.087, 2.952, 3.131], [-8.349, 4.428, 3.131], [-4.174, 4.428, 3.131], [-8.349, 10.331, 3.131], [0.0, 4.428, 3.131], [-8.349, 5.904, 5.218], [-4.174, 5.904, 5.218], [-12.524, 5.904, 5.218], [0.0, 5.904, 5.218], [-6.262, 7.38, 5.218], [-2.087, 7.38, 5.218], [-10.436, 7.38, 5.218], [-2.087, 1.476, 5.218], [-8.349, 4.403, 7.283], [-6.283, 8.863, 7.295], [-0.005, 4.415, 7.284], [-10.45, 8.84, 7.307], [-2.092, 2.946, 7.303], [-8.374, 10.33, 7.322], [-2.065, 8.863, 7.313], [-4.159, 4.454, 7.334], [-10.469, 7.289, 9.35], [-6.296, 7.363, 9.353], [-8.355, 5.874, 9.36], [0.001, 5.894, 9.354], [4.125, 5.855, 9.453], [-2.101, 1.466, 9.384], [-4.167, 5.977, 9.406], [-2.046, 7.406, 9.426], [-8.372, 4.325, 11.369], [-0.009, 4.346, 11.358], [-10.459, 8.728, 11.416], [-8.385, 10.218, 11.502], [-2.171, 3.008, 11.411], [-6.285, 8.737, 11.492], [-6.174, 3.018, 11.485], [-4.154, 4.587, 11.531], [0.228, 5.486, 13.613], [-2.399, 1.728, 13.602], [-6.038, 7.459, 13.711], [-8.361, 4.931, 13.822], [-8.677, 10.932, 13.947], [-10.425, 7.856, 13.877], [-4.191, 5.347, 14.028], [-1.94, 8.223, 14.016], [-0.227, 1.726, 14.419], [-8.159, 7.426, 14.642], [-4.199, 8.309, 14.877], [1.702, 3.789, 15.157], [-1.877, 6.255, 15.206], [-10.564, 5.974, 15.329], [-3.93, 2.66, 15.182], [-6.219, 4.138, 15.545], [-5.759, 9.643, 16.256], [-8.254, 9.722, 16.354], [-1.905, 1.864, 16.276], [-7.123, 6.22, 16.538], [-0.243, 4.898, 16.454], [-4.513, 6.156, 16.699], [2.199, 5.5, 17.178], [0.062, 2.672, 17.409], [-11.904, 6.078, 17.485], [-3.871, 8.858, 17.664], [0.069, 7.179, 17.684], [-4.513, 3.8, 17.447], [-9.14, 5.623, 17.868], [-2.454, 6.769, 17.943], [-6.525, 8.072, 18.09], [-9.002, 8.36, 18.249], [-3.744, 5.156, 19.411], [-10.849, 7.342, 19.403], [-5.777, 2.798, 19.301], [-8.77, 10.654, 19.357], [-5.507, 6.925, 19.953], [-0.499, 2.646, 19.783], [-7.869, 4.218, 19.731], [1.56, 5.936, 19.591], [-0.798, 5.064, 19.201], [-8.102, 6.958, 20.251], [-2.978, 2.51, 19.957], [-6.183, 10.144, 20.059], [-3.436, 7.502, 21.151], [1.586, 3.749, 21.016], [-5.965, 4.83, 21.235], [-0.248, 0.758, 21.402], [-1.256, 6.401, 21.231], [-8.263, 9.273, 21.381], [-3.736, 3.987, 21.851], [-10.277, 6.277, 21.594], [-6.1, 8.264, 22.132], [-1.282, 3.906, 21.801], [-8.533, 4.648, 22.185], [1.135, 6.39, 22.017], [-4.366, 5.941, 23.338], [1.519, 1.824, 23.409], [-5.522, 2.445, 22.828], [3.329, 4.643, 23.252], [-3.809, 8.477, 23.456], [0.788, 4.237, 23.376], [-6.821, 6.126, 23.284], [-0.909, 1.217, 23.755], [-6.47, 10.842, 24.043], [-1.204, 5.761, 23.94], [-8.263, 8.037, 23.96], [-2.91, 2.65, 23.86], [-5.731, 8.24, 25.338], [-0.455, 3.173, 25.26], [-7.984, 4.649, 24.942], [1.559, 5.895, 25.152], [-7.722, 9.675, 25.774], [-2.628, 4.537, 25.523], [-9.642, 6.617, 25.524], [-0.356, 7.453, 25.547], [-3.06, 7.262, 25.462], [2.314, 3.316, 25.739], [-5.125, 4.006, 25.099], [-0.002, 0.455, 26.041]]}}], "notes_on_the_results": {"notes": ["the search could add or remove atoms at the chemical potentials given, as if from a reservoir, and the interface energy includes what that gained; had the two crystals been their only source, with pure elements left over, the same cells would give 0.37 J/m², or less if those elements reacted in turn", "in cell 2 the thin contact has sheared, changed its structure or lost its order, as most atoms in its middle have left its crystal's sites, and the interface energy includes what that gained"]}, "run_times": ["structure search with the learned potential PET-MAD, 2 runs (200 to 206 atoms): 1,817 to 1,819 s each on 16 vCPUs (AMD EPYC).", "r²SCAN relaxation in our DFT code, 2 runs (200 to 206 atoms): 167 to 353 s each on 60 vCPUs (AMD EPYC).", "r²SCAN single point in our DFT code (206 atoms): 464 s on 60 vCPUs (AMD EPYC).", "r²SCAN single point in our DFT code (200 atoms): 201 s on 60 vCPUs (AMD EPYC)."]}